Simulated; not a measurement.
{"subject": "A step of wet etching: the Ga–As bond of Ga(OH)₂(H₂O)–AsH₂, attacked in water by H₂O₂, as an oxidant, with 4 further water molecules", "context": "The cluster is a free molecule that stands for one site of GaAs, with no lattice to hold it. A metal starts with at most four neighbours here, fewer than it has in many solids, and so may react far more easily than its film. Its levels include its uptake of water, which is taken to be fast, so they aren't like for like with a nonmetal's. It can take up only the case's own few waters, which it shares with any second metal, so it may still have too few. The etchant is met in peroxide baths. Clusters and etchants are crossed systematically, so this needn't be a workable etch, and one step's rate isn't a film's etch rate.", "cluster_smiles": "[OH][Ga:1]([OH])(<-[OH2])[AsH2:2]", "etchant_smiles": "[OH:3][OH:4]", "numbered_atoms": "1 is the centre, 2 leaves it, and 3 or an atom like it attacks, and parts from 4. Protons on N, O, S and halogens are free to move, so the names are of the starting forms.", "total_charge": 0, "method": {"search": "A learned potential (OrbMol-v2), with a correction for the solvent that we fitted to DFT, searched at random for the complexes, intermediates and saddles, with protons passing directly or by way of the other molecules. It kept only paths on which the named etchant breaks the named bond, though a water may bind the centre too, and which leave the cluster's other bonds whole. So an attack by another of the molecules, on another bond or on a capping group may be faster. Most of that search ran on a quicker network that we taught to copy the potential, which then refined the lowest. A second search tried more of the waters on each metal, and other ways of sharing them and their protons, at the minima and saddles of the likelier paths, and a third did so again at those that then seemed to decide the barrier. DFT converged those that seemed clearly lower, and ωB97M-V chose among them. B3LYP-D4 binds each of a metal's ligands about 10 kJ/mol more weakly than ωB97M-V. That, and its liking for H₃O⁺, were then allowed for in choosing those forms, the paths and the side wells. A further search sought only a 1,2-shift, in which the oxidant's O binds one end of the bond, and the other end moves on to it as the oxidant splits. All structures are closed shells, so no path by way of radicals, or of the solid's own electrons and holes, was searched.", "structures_and_vibrations": "B3LYP-D4 in PySCF, in a C-PCM continuum of water with SMD's radii (but at least 2 Å for metals), then converged the lowest candidates, followed each saddle downhill to both its ends by relaxations in short steps, and gave the vibrations, by differences of its forces. Its basis is def2-SVP on H to F, and def2-TZVP on heavier atoms without the main groups' f functions, with diffuse functions on N, chalcogens and halogens. Every structure, vibration and energy here is from DFT or beyond. ", "energies": "Final energies are single points by PySCF, in the def2-TZVPD basis with density fitting, in SMD's continuum of water at 25 °C, with SMD18's radii for Br and I and at least 2 Å for each metal. Elements past Kr have def2's scalar-relativistic core potentials, and there is no other relativity, no spin–orbit coupling and no counterpoise correction. The second continuum is C-PCM, with 1.2 times the van der Waals radii (1.32 Å for H, and at least 2.4 Å for metals) and no surface tensions. The values in a vacuum are on the same structures. There most ions with two or more negative charges don't bind their last electrons, which only the basis holds in. CCSD(T) is a composite estimate of its basis limit in a vacuum, with ωB97M-V's solvation energy added: Hartree–Fock in quadruple zeta, MP2's correlation extrapolated from triple and quadruple zeta (both by PySCF), and Psi4's DLPNO-CCSD(T) less its local MP2 in triple zeta, with its normal cut-offs, but for a tight one on pairs and looser ones on triples. The bases are jun-cc-pV(n+d)Z for H, B to F and Al to Cl, cc-pwCVnZ for the d block, and aug-cc-pwCVnZ less its highest diffuse shell for the heavier p block, with core potentials from Cu on. The d block's outer cores and the heavier p block's d shells are correlated, and other cores are frozen. On 14 small reactions of ours, the local approximation was 0.014 eV (0.6% of their mean size) from canonical CCSD(T) on average, and at most 0.04 eV (3%), and bound every complex a little too weakly.", "charges_and_bond_orders": "Charges, Wiberg's bond orders (both in intrinsic atomic orbitals) and frontier levels are ωB97M-V's in SMD. Atoms are numbered by their lines in that point's own structure, and angles are in degrees.", "free_energies": "A free energy adds to each method's energy the zero-point and thermal terms of a rigid rotor and harmonic oscillator, with Grimme's free-rotor entropy for soft modes, at 1 mol/L. Each state is the lowest arrangement that was found for it, with no symmetry number or entropy of conformers, so values are for one bond. Changes of conformer and of hydrogen bonds, the moves of protons away from an intermediate's centre or within the reactants' and products' complexes, and a metal's uptake of water are all taken to be fast.", "barriers_and_rates": "The barrier is the largest rise in free energy along the path, from the separate reactants, their complex, or any intermediate that is reached before that rise's top. B3LYP-D4, with estimated thermal terms, judges which minima off the path are so reached. But where such a minimum seemed deep enough to raise the barrier, and its way in lay within about 30 kJ/mol of that top, ωB97M-V at 25 °C settles it for all methods. Every method's barrier is along the path that is lowest by ωB97M-V, which needn't be its own lowest. Rates are Eyring's, with no tunnelling or recrossing. The continuum is that of pure water at 25 °C at every temperature, which is a rough stand-in for a hot or concentrated bath, and its own entropy is counted in the energy. Bringing molecules together costs a gas's entropy here, so a barrier from the separate reactants probably grows too fast with temperature, by roughly 15 kJ/mol in 100 K, and these rates give no reliable activation energy."}, "known_errors": "These calculations missed their check against measurements, in every method. On 31 measured rates of molecules in water, ωB97M-V's barriers are 13 kJ/mol (17%) off on average, which is over a hundredfold in rate. It orders 49 of 53 clearly different pairs of molecules' rates rightly, but its differences are about as far off as the measured ones are large. Against 19 etch rates of Si, Ge and their compounds, each taken as one site's barrier, it's 27 kJ/mol (30%) off, and orders only 16 of 21 clear pairs rightly, so it doesn't predict selectivities. Its 22 activation energies are 30 kJ/mol (51%) too low on average. No molecule tested an oxidation, fluoride's attack on Si, or any bond of Si or Ge but Si–O, and nothing tested HfO₂, ZrO₂, a low-k film or any III–V compound but AlN. For metals, ωB97M-V's barriers are 15 kJ/mol (29%) too low on average for eight exchanges on dissolved Al and Ga. Against nine etch rates of metals' oxides they are 44 (54%) too low, and order only 8 of 14 clear pairs rightly. In our oxidations by peroxides, ωB97M-V is on average 14 kJ/mol (about 12% of the barrier) above CCSD(T) at 100 highest saddles whose O–O is over 1.7 Å, by up to 49, but on average level with it at 292 shorter ones. So a barrier with a long O–O is probably too high, and its choice between two mechanisms with unlike O–O lengths is unreliable. The products' complex is the lowest oxidised form that was found, which may lie further steps beyond the last saddle. In our own tests, three new searches in place of the one, with an earlier and less thorough way of following them up, moved 102 barriers by 4 kJ/mol (6%) on average, 13 of them by over 10, and by at most 26. Converging and vibrating the structures again in a triple-zeta basis on every atom moved 21 smaller cases' barriers by 1.2 kJ/mol (1.4%) on average, and by at most 4. The forces leave out the grid's response. Adding it, on a finer grid, moved 34 structures' free energies by 0.3 kJ/mol on average (0.4% of a typical barrier), and by at most 3.", "separate_reactants": {"about": "The zero of every level is the cluster alone at 1 mol/L, and the etchant together with its waters at 1 mol/L, each in the continuum. Its metal has taken up no more water there, so the other levels include any that it then binds.", "cluster": {"centre": "Ga2", "centre's_charge": 1.08, "centre's_neighbours": [{"atoms": "Ga2–As5", "group": "AsH₂, which leaves", "length_ang": 2.428, "bond_order": 0.95, "charge": -0.14}, {"atoms": "Ga2–O1", "group": "OH", "length_ang": 1.856, "bond_order": 0.68, "charge": -0.94, "hydrogen_bonds_accepted": 0, "angle_from_the_leaving_atom": 122}, {"atoms": "Ga2–O3", "group": "OH₂", "length_ang": 2.097, "bond_order": 0.33, "charge": -0.68, "hydrogen_bonds_accepted": 0, "angle_from_the_leaving_atom": 106}, {"atoms": "Ga2–O4", "group": "OH", "length_ang": 1.854, "bond_order": 0.68, "charge": -0.94, "hydrogen_bonds_accepted": 0, "angle_from_the_leaving_atom": 123}], "highest_filled_eV": -8.891, "lowest_empty_eV": 0.555}, "etchant_with_its_waters": {"molecules": "H₂O₂ + 4 H₂O", "highest_filled_eV": -10.653}}, "mechanism": "oxidation in several steps", "lowest_path_found": [{"point": "the reactants' complex", "molecules": "AsGaH₆O₃ + H₂O₂ + 4 H₂O", "free_energy_at_25_C_kJ_per_mol": {"ωB97M-V": -3.7, "PBE0-D3(BJ)": -14.3, "r²SCAN-D4": -16.1, "LC-ωPBE-D3(BJ)": -6.1, "ωB97M-V in C-PCM": -11.7}, "energy_without_thermal_terms_by_ωB97M-V_kJ_per_mol": -72.4, "centre": "Ga2", "centre's_charge": 1.08, "centre's_neighbours": [{"atoms": "Ga2–As5", "group": "AsH₂, which leaves", "length_ang": 2.424, "bond_order": 0.97, "charge": -0.13}, {"atoms": "Ga2–O1", "group": "OH", "length_ang": 1.874, "bond_order": 0.63, "charge": -0.87, "hydrogen_bonds_accepted": 1, "angle_from_the_leaving_atom": 124}, {"atoms": "Ga2–O3", "group": "OH", "length_ang": 1.888, "bond_order": 0.59, "charge": -0.85, "hydrogen_bonds_accepted": 2, "angle_from_the_leaving_atom": 116}, {"atoms": "Ga2–O4", "group": "OH₂", "length_ang": 1.986, "bond_order": 0.43, "charge": -0.71, "hydrogen_bonds_accepted": 0, "angle_from_the_leaving_atom": 109}]}, {"point": "saddle 1", "what": "Between the two ends of its descents, As5–O6 forms, O6–O7 breaks, H18 moves from O6 to O9 and H22 moves from O9 to O7.", "unstable_mode_per_cm": "542i", "that_mode_mostly_changes": ["O6–O7", "As5–O6"], "free_energy_at_25_C_kJ_per_mol": {"ωB97M-V": 105.8, "PBE0-D3(BJ)": 75.8, "r²SCAN-D4": 41.6, "LC-ωPBE-D3(BJ)": 121.0, "ωB97M-V in C-PCM": 109.9}, "energy_without_thermal_terms_by_ωB97M-V_kJ_per_mol": 46.6, "centre": "Ga2", "centre's_charge": 1.1, "centre's_neighbours": [{"atoms": "Ga2–As5", "group": "AsH₂(O), which leaves", "length_ang": 2.43, "bond_order": 0.88, "charge": 0.05}, {"atoms": "Ga2–O1", "group": "OH", "length_ang": 1.85, "bond_order": 0.69, "charge": -0.93, "hydrogen_bonds_accepted": 0, "angle_from_the_leaving_atom": 125}, {"atoms": "Ga2–O3", "group": "OH", "length_ang": 1.862, "bond_order": 0.66, "charge": -0.9, "hydrogen_bonds_accepted": 1, "angle_from_the_leaving_atom": 109}, {"atoms": "Ga2–O4", "group": "OH₂", "length_ang": 2.001, "bond_order": 0.4, "charge": -0.72, "hydrogen_bonds_accepted": 0, "angle_from_the_leaving_atom": 105}], "other_changing_bonds": [{"atoms": "As5–O6", "length_ang": 2.408, "bond_order": 0.3}, {"atoms": "O6–O7", "length_ang": 1.757, "bond_order": 0.71}], "other_imaginary_modes_counted_as_real_per_cm": ["49i"]}, {"point": "intermediate 1", "what": "an intermediate with the bond whole, and no new group other than water on the metal, after the oxidant has split", "molecules": "AsGaH₆O₄ + 5 H₂O", "free_energy_at_25_C_kJ_per_mol": {"ωB97M-V": -248.2, "PBE0-D3(BJ)": -263.6, "r²SCAN-D4": -266.5, "LC-ωPBE-D3(BJ)": -269.3, "ωB97M-V in C-PCM": -230.7}, "energy_without_thermal_terms_by_ωB97M-V_kJ_per_mol": -318.9, "centre": "Ga2", "centre's_charge": 1.16, "centre's_neighbours": [{"atoms": "Ga2–As5", "group": "AsH₂(O), which leaves", "length_ang": 2.464, "bond_order": 0.74, "charge": 0.88}, {"atoms": "Ga2–O1", "group": "OH", "length_ang": 1.848, "bond_order": 0.69, "charge": -0.88, "hydrogen_bonds_accepted": 1, "angle_from_the_leaving_atom": 110}, {"atoms": "Ga2–O3", "group": "OH", "length_ang": 1.849, "bond_order": 0.67, "charge": -0.88, "hydrogen_bonds_accepted": 1, "angle_from_the_leaving_atom": 116}, {"atoms": "Ga2–O4", "group": "OH₂", "length_ang": 1.945, "bond_order": 0.46, "charge": -0.74, "hydrogen_bonds_accepted": 0, "angle_from_the_leaving_atom": 103}]}, {"point": "saddle 2", "what": "Between the two ends of its descents, H14 moves from O4 to O10 and H24 moves from O10 to O6.", "unstable_mode_per_cm": "978i", "that_mode_mostly_changes": ["O10–H24", "O6–H24"], "free_energy_at_25_C_kJ_per_mol": {"ωB97M-V": -246.1, "PBE0-D3(BJ)": -263.1, "r²SCAN-D4": -270.2, "LC-ωPBE-D3(BJ)": -267.0, "ωB97M-V in C-PCM": -225.9}, "energy_without_thermal_terms_by_ωB97M-V_kJ_per_mol": -306.0, "centre": "Ga2", "centre's_charge": 1.2, "centre's_neighbours": [{"atoms": "Ga2–As5", "group": "AsH₂(O), which leaves", "length_ang": 2.488, "bond_order": 0.69, "charge": 0.85}, {"atoms": "Ga2–O1", "group": "OH", "length_ang": 1.85, "bond_order": 0.66, "charge": -0.88, "hydrogen_bonds_accepted": 1, "angle_from_the_leaving_atom": 112}, {"atoms": "Ga2–O3", "group": "OH", "length_ang": 1.838, "bond_order": 0.71, "charge": -0.93, "hydrogen_bonds_accepted": 0, "angle_from_the_leaving_atom": 114}, {"atoms": "Ga2–O4", "group": "OH₂", "length_ang": 1.913, "bond_order": 0.51, "charge": -0.77, "hydrogen_bonds_accepted": 0, "angle_from_the_leaving_atom": 104}], "other_changing_bonds": [{"atoms": "O4–H14", "length_ang": 1.107, "bond_order": 0.53}, {"atoms": "O6–H24", "length_ang": 1.182, "bond_order": 0.46}, {"atoms": "O10–H14", "length_ang": 1.349, "bond_order": 0.31}, {"atoms": "O10–H24", "length_ang": 1.244, "bond_order": 0.4}]}, {"point": "intermediate 2", "what": "an intermediate with the bond whole, and no new group other than water on the metal, after the oxidant has split", "molecules": "AsGaH₆O₄ + 5 H₂O", "free_energy_at_25_C_kJ_per_mol": {"ωB97M-V": -275.1, "PBE0-D3(BJ)": -279.1, "r²SCAN-D4": -279.9, "LC-ωPBE-D3(BJ)": -290.5, "ωB97M-V in C-PCM": -249.5}, "energy_without_thermal_terms_by_ωB97M-V_kJ_per_mol": -341.5, "centre": "Ga2", "centre's_charge": 1.19, "centre's_neighbours": [{"atoms": "Ga2–As5", "group": "AsH₂(O), which leaves", "length_ang": 2.53, "bond_order": 0.62, "charge": 0.83}, {"atoms": "Ga2–O1", "group": "OH", "length_ang": 1.849, "bond_order": 0.67, "charge": -0.89, "hydrogen_bonds_accepted": 1, "angle_from_the_leaving_atom": 109}, {"atoms": "Ga2–O3", "group": "OH", "length_ang": 1.856, "bond_order": 0.67, "charge": -0.88, "hydrogen_bonds_accepted": 1, "angle_from_the_leaving_atom": 102}, {"atoms": "Ga2–O4", "group": "OH", "length_ang": 1.846, "bond_order": 0.66, "charge": -0.9, "hydrogen_bonds_accepted": 1, "angle_from_the_leaving_atom": 105}]}, {"point": "saddle 3", "what": "Between the two ends of its descents, Ga2–O7 forms and Ga2–As5 breaks.", "unstable_mode_per_cm": "91i", "that_mode_mostly_changes": ["Ga2–O7"], "free_energy_at_25_C_kJ_per_mol": {"ωB97M-V": -270.2, "PBE0-D3(BJ)": -268.5, "r²SCAN-D4": -275.1, "LC-ωPBE-D3(BJ)": -280.7, "ωB97M-V in C-PCM": -255.2}, "energy_without_thermal_terms_by_ωB97M-V_kJ_per_mol": -339.5, "centre": "Ga2", "centre's_charge": 1.17, "centre's_neighbours": [{"atoms": "Ga2–As5", "group": "AsH₂(O), which leaves", "length_ang": 2.584, "bond_order": 0.59, "charge": 0.83}, {"atoms": "Ga2–O1", "group": "OH", "length_ang": 1.841, "bond_order": 0.72, "charge": -0.92, "hydrogen_bonds_accepted": 0, "angle_from_the_leaving_atom": 94}, {"atoms": "Ga2–O3", "group": "OH", "length_ang": 1.861, "bond_order": 0.61, "charge": -0.85, "hydrogen_bonds_accepted": 2, "angle_from_the_leaving_atom": 101}, {"atoms": "Ga2–O4", "group": "OH", "length_ang": 1.859, "bond_order": 0.62, "charge": -0.85, "hydrogen_bonds_accepted": 2, "angle_from_the_leaving_atom": 102}, {"atoms": "Ga2–O7", "group": "OH₂", "length_ang": 2.706, "bond_order": 0.13, "charge": -0.76, "hydrogen_bonds_accepted": 0, "angle_from_the_leaving_atom": 171}]}, {"point": "the products' complex", "molecules": "AsGaH₆O₄ + 5 H₂O", "free_energy_at_25_C_kJ_per_mol": {"ωB97M-V": -316.8, "PBE0-D3(BJ)": -314.6, "r²SCAN-D4": -323.2, "LC-ωPBE-D3(BJ)": -321.6, "ωB97M-V in C-PCM": -317.2}, "energy_without_thermal_terms_by_ωB97M-V_kJ_per_mol": -381.2, "centre": "Ga2", "centre's_charge": 1.36, "centre's_neighbours": [{"atoms": "Ga2–As5", "group": "AsH₂(O), which leaves", "length_ang": 3.235, "bond_order": 0.04, "charge": 0.57}, {"atoms": "Ga2–O1", "group": "OH", "length_ang": 1.847, "bond_order": 0.67, "charge": -0.88, "hydrogen_bonds_accepted": 1}, {"atoms": "Ga2–O3", "group": "OH", "length_ang": 1.85, "bond_order": 0.66, "charge": -0.88, "hydrogen_bonds_accepted": 1}, {"atoms": "Ga2–O4", "group": "OH₂", "length_ang": 1.933, "bond_order": 0.47, "charge": -0.73, "hydrogen_bonds_accepted": 0}, {"atoms": "Ga2–O6", "group": "O(As)", "length_ang": 1.845, "bond_order": 0.64, "charge": -0.92, "hydrogen_bonds_accepted": 1}]}], "barrier": {"at_25_C_kJ_per_mol": {"ωB97M-V": 109.5, "PBE0-D3(BJ)": 90.1, "r²SCAN-D4": 57.7, "LC-ωPBE-D3(BJ)": 127.1, "ωB97M-V in C-PCM": 121.6}, "range_over_the_methods_kJ_per_mol": 69.4, "that_range_as_percent_of_ωB97M-V's_barrier": 63, "by_ωB97M-V_it_runs": "from the reactants' complex to saddle 1", "its_parts_by_ωB97M-V_kJ_per_mol": {"energy_in_a_vacuum": 155.1, "the_continuum": -36.0, "zero_point_energy": -8.8, "thermal_enthalpy": 2.1, "minus_T_times_entropy": -2.8}, "the_same_rise_by_the_structures'_B3LYP-D4_kJ_per_mol": 80.6}, "rates": [{"celsius": 25, "barrier_by_ωB97M-V_kJ_per_mol": 109.5, "log10_of_the_rate_per_second_with_1_mol_per_L_of_etchant": {"ωB97M-V": -6.4, "PBE0-D3(BJ)": -3.0, "r²SCAN-D4": 2.7, "LC-ωPBE-D3(BJ)": -9.5, "ωB97M-V in C-PCM": -8.5}}, {"celsius": 80, "barrier_by_ωB97M-V_kJ_per_mol": 116.9, "log10_of_the_rate_per_second_with_1_mol_per_L_of_etchant": {"ωB97M-V": -4.4, "PBE0-D3(BJ)": -0.4, "r²SCAN-D4": 4.4, "LC-ωPBE-D3(BJ)": -6.7, "ωB97M-V in C-PCM": -5.0}}], "another_path": {"mechanism": "oxidation in several steps", "points": ["the reactants' complex", {"point": "saddle 4", "what": "Between the two ends of its descents, As5–O6 forms and O6–O7 breaks.", "unstable_mode_per_cm": "536i", "that_mode_mostly_changes": ["O6–O7", "As5–O6"], "free_energy_at_25_C_kJ_per_mol": {"ωB97M-V": 108.2, "PBE0-D3(BJ)": 78.9, "r²SCAN-D4": 47.8, "LC-ωPBE-D3(BJ)": 122.9, "ωB97M-V in C-PCM": 103.0}, "energy_without_thermal_terms_by_ωB97M-V_kJ_per_mol": 52.3, "centre": "Ga2", "centre's_charge": 1.11, "centre's_neighbours": [{"atoms": "Ga2–As5", "group": "AsH₂(O), which leaves", "length_ang": 2.43, "bond_order": 0.89, "charge": 0.04}, {"atoms": "Ga2–O1", "group": "OH", "length_ang": 1.851, "bond_order": 0.69, "charge": -0.94, "hydrogen_bonds_accepted": 0, "angle_from_the_leaving_atom": 124}, {"atoms": "Ga2–O3", "group": "OH", "length_ang": 1.86, "bond_order": 0.65, "charge": -0.89, "hydrogen_bonds_accepted": 1, "angle_from_the_leaving_atom": 112}, {"atoms": "Ga2–O4", "group": "OH₂", "length_ang": 2.019, "bond_order": 0.38, "charge": -0.71, "hydrogen_bonds_accepted": 0, "angle_from_the_leaving_atom": 107}], "other_changing_bonds": [{"atoms": "As5–O6", "length_ang": 2.402, "bond_order": 0.29}, {"atoms": "O6–O7", "length_ang": 1.732, "bond_order": 0.72}]}, "intermediate 2", "saddle 3", "the products' complex"], "barrier_at_25_C_kJ_per_mol": {"ωB97M-V": 111.9, "PBE0-D3(BJ)": 93.2, "r²SCAN-D4": 63.9, "LC-ωPBE-D3(BJ)": 129.1, "ωB97M-V in C-PCM": 114.6}}, "other_minima": [{"point": "intermediate 3", "what": "an intermediate with the bond whole, and a new group other than water on the metal", "molecules": "AsGaH₆O₄ + 5 H₂O", "free_energy_at_25_C_kJ_per_mol": {"ωB97M-V": -1.0, "PBE0-D3(BJ)": -10.1, "r²SCAN-D4": -15.9, "LC-ωPBE-D3(BJ)": -0.8, "ωB97M-V in C-PCM": -7.8}, "energy_without_thermal_terms_by_ωB97M-V_kJ_per_mol": -69.5, "centre": "Ga2", "centre's_charge": 1.04, "centre's_neighbours": [{"atoms": "Ga2–As5", "group": "AsH₂, which leaves", "length_ang": 2.42, "bond_order": 0.99, "charge": -0.1}, {"atoms": "Ga2–O1", "group": "OH", "length_ang": 1.876, "bond_order": 0.63, "charge": -0.84, "hydrogen_bonds_accepted": 2, "angle_from_the_leaving_atom": 123}, {"atoms": "Ga2–O3", "group": "OH₂", "length_ang": 1.98, "bond_order": 0.44, "charge": -0.72, "hydrogen_bonds_accepted": 0, "angle_from_the_leaving_atom": 110}, {"atoms": "Ga2–O6", "group": "O(O)", "length_ang": 1.919, "bond_order": 0.56, "charge": -0.53, "hydrogen_bonds_accepted": 1, "angle_from_the_leaving_atom": 113}]}], "ways_into_side_wells": [{"from": "the reactants' complex", "to": "intermediate 3", "point": "saddle 5", "what": "Between the two ends of its descents, Ga2–O6 forms and H14 moves from O6 to O4.", "unstable_mode_per_cm": "116i", "that_mode_mostly_changes": ["Ga2–O6", "O6–H14"], "free_energy_at_25_C_kJ_per_mol": {"ωB97M-V": 62.7, "PBE0-D3(BJ)": 53.5, "r²SCAN-D4": 46.2, "LC-ωPBE-D3(BJ)": 63.2, "ωB97M-V in C-PCM": 52.4}, "energy_without_thermal_terms_by_ωB97M-V_kJ_per_mol": -1.3, "centre": "Ga2", "centre's_charge": 1.04, "centre's_neighbours": [{"atoms": "Ga2–As5", "group": "AsH₂, which leaves", "length_ang": 2.442, "bond_order": 0.95, "charge": -0.13}, {"atoms": "Ga2–O1", "group": "OH", "length_ang": 1.91, "bond_order": 0.58, "charge": -0.89, "hydrogen_bonds_accepted": 1, "angle_from_the_leaving_atom": 112}, {"atoms": "Ga2–O3", "group": "OH₂", "length_ang": 1.981, "bond_order": 0.45, "charge": -0.71, "hydrogen_bonds_accepted": 0, "angle_from_the_leaving_atom": 115}, {"atoms": "Ga2–O4", "group": "OH₂", "length_ang": 1.991, "bond_order": 0.43, "charge": -0.71, "hydrogen_bonds_accepted": 0, "angle_from_the_leaving_atom": 124}, {"atoms": "Ga2–O6", "group": "O(O)", "length_ang": 2.387, "bond_order": 0.25, "charge": -0.55, "hydrogen_bonds_accepted": 1, "angle_from_the_leaving_atom": 91}], "other_changing_bonds": [{"atoms": "O6–H14", "length_ang": 1.748, "bond_order": 0.09}]}], "net_reaction": {"about": "That bond's reaction with the neutral reagent, between separate molecules in the continuum with no explicit water, each at 1 mol/L but for water, which is pure. The form of [OH][Ga]([OH])(<-[OH2])[O][AsH2] that is used has OH(As)(Ga) and OH(Ga) in place of the named form's O(As)(Ga) and OH₂(Ga), since none was found that is clearly lower by ωB97M-V. The path's own products may differ from these, as by taking up water. Against eight measured equilibria, ωB97M-V's net reactions are 28 kJ/mol (109%) too favourable for the four in which HF replaces a borate's OH, and 6 (47%) off on average for the rest.", "smiles": "OO + [OH][Ga]([OH])(<-[OH2])[AsH2] >> O + [OH][Ga]([OH])(<-[OH2])[O][AsH2]", "free_energy_at_25_C_kJ_per_mol": {"ωB97M-V": -310.3, "PBE0-D3(BJ)": -292.1, "r²SCAN-D4": -298.9, "LC-ωPBE-D3(BJ)": -309.0, "CCSD(T)": -316.4, "ωB97M-V in C-PCM": -293.4}, "energy_without_thermal_terms_by_ωB97M-V_kJ_per_mol": -324.6}, "other_saddles_or_held_points": {"about": "These are the structures' own B3LYP-D4 energies, with no thermal terms, above the reactants' complex. None is on the paths above.", "list": [{"between": ["intermediate 2", "an intermediate with the bond whole, after the oxidant has split"], "is_a_saddle": true, "energy_kJ_per_mol": -243.6, "changing_bonds_ang": ["Ga–O 2.80"]}, {"between": ["the products' complex", "intermediate 3"], "is_a_saddle": true, "energy_kJ_per_mol": 98.1, "changing_bonds_ang": ["Ga–As 2.47", "Ga–O 3.13", "As–O 2.86", "O–O 1.78"]}]}, "starts_in_the_search": 12813, "series": ["Ga(OH)₂(H₂O) bound to an element of group V, in which what changes is the group that leaves", "M(OH)₂(H₂O)–AsH₂, in which what changes is the element M", "Ga(OH)₂(H₂O)–AsH₂ with each etchant"], "structures_ang": {"the separate cluster": ["O 1.204 1.830 0.206", "Ga 0.105 0.478 -0.433", "O -0.895 -0.061 1.330", "O -1.271 1.436 -1.225", "As 0.986 -1.588 -1.354", "H 2.050 1.479 0.519", "H -0.441 -0.756 1.840", "H -1.039 0.674 1.952", "H -1.886 0.853 -1.692", "H 1.527 -2.030 0.004", "H -0.340 -2.316 -1.146"], "the reactants' complex": ["O 0.943 2.247 0.923", "Ga 0.172 1.455 -0.590", "O -1.486 0.750 -0.025", "O 1.226 -0.227 -0.624", "As 0.189 2.429 -2.810", "O 2.284 -0.618 1.790", "O 2.448 0.678 2.404", "O -1.509 -1.703 1.104", "O 0.285 -1.722 3.109", "O -0.279 -2.244 -1.440", "O -2.250 -0.575 -2.274", "H 1.460 3.033 0.686", "H -2.088 1.436 0.299", "H 0.721 -1.037 -0.936", "H 1.631 -0.436 0.267", "H -0.609 3.649 -2.356", "H 1.529 3.129 -2.595", "H 1.545 -1.036 2.334", "H 1.869 1.279 1.833", "H -1.098 -2.185 0.362", "H -1.540 -0.769 0.766", "H -0.419 -1.716 2.402", "H -0.052 -1.144 3.811", "H -1.005 -1.741 -1.893", "H 0.059 -2.886 -2.082", "H -2.079 -0.031 -1.460", "H -1.948 -0.015 -3.006"], "saddle 1": ["O 3.869 0.125 0.746", "Ga 2.148 -0.314 0.230", "O 2.179 -1.406 -1.278", "O 1.469 1.421 -0.502", "As 0.396 -1.093 1.724", "O -1.801 -1.511 0.834", "O -3.380 -1.789 0.113", "O -0.690 0.908 -1.980", "O -2.008 1.227 0.397", "O -0.484 -1.757 -1.770", "O 0.124 2.602 1.453", "H 3.898 0.405 1.673", "H 2.712 -1.040 -2.001", "H 1.046 1.947 0.245", "H 0.720 1.274 -1.151", "H 0.912 -2.462 2.118", "H 0.712 -0.388 3.033", "H -1.900 -0.526 0.751", "H -3.085 -2.439 -0.546", "H -0.868 1.247 -2.870", "H -0.678 -0.088 -2.042", "H -2.904 1.593 0.356", "H -1.676 1.212 -0.534", "H 0.498 -1.715 -1.631", "H -0.866 -1.789 -0.868", "H -0.723 2.156 1.204", "H 0.380 2.199 2.298"], "intermediate 1": ["O 1.532 -0.891 -2.233", "Ga 1.358 0.018 -0.634", "O 2.781 1.078 -0.116", "O -0.042 1.354 -0.830", "As 0.455 -1.487 1.096", "O -0.778 -0.728 2.033", "O -3.067 -0.770 0.708", "O -2.172 0.176 -1.694", "O -0.871 -1.882 -2.970", "O -0.549 1.902 1.655", "O 2.137 2.379 2.182", "H 1.967 -0.358 -2.917", "H 3.600 0.566 -0.028", "H -0.291 1.680 0.105", "H -0.896 0.931 -1.208", "H -0.123 -2.759 0.528", "H 1.499 -2.007 2.053", "H -2.214 -0.754 1.242", "H -2.554 -0.174 -0.848", "H -3.663 -0.153 1.158", "H -1.796 -0.613 -2.157", "H -0.961 -2.739 -2.528", "H 0.042 -1.564 -2.734", "H -0.653 0.928 1.879", "H 0.364 2.126 1.954", "H 2.438 1.888 1.372", "H 2.457 1.852 2.929"], "saddle 2": ["O 1.232 -1.671 -1.771", "Ga 1.958 -0.592 -0.456", "O 3.789 -0.511 -0.581", "O 1.184 1.128 -0.774", "As 1.142 -1.196 1.816", "O -0.091 -0.077 2.373", "O -2.387 -0.608 0.888", "O -1.075 1.155 -2.178", "O -1.430 -1.532 -1.596", "O 0.220 2.061 1.276", "O -2.294 2.097 0.145", "H 1.620 -2.559 -1.768", "H 4.189 -0.130 0.215", "H 0.805 1.605 0.150", "H 0.389 1.115 -1.391", "H 0.479 -2.540 1.928", "H 2.180 -1.238 2.907", "H -1.587 -0.480 1.452", "H -2.486 1.169 0.417", "H -1.584 1.581 -1.447", "H -1.320 0.203 -2.106", "H -2.046 -0.997 0.053", "H -1.873 -2.208 -2.132", "H 0.081 0.989 1.891", "H 0.788 2.667 1.773", "H -1.433 2.275 0.593", "H -0.451 -1.705 -1.678"], "intermediate 2": ["O 0.642 -1.637 2.622", "Ga 0.173 -1.361 0.855", "O 0.281 -2.850 -0.249", "O -1.420 -0.429 0.872", "As 1.847 0.198 -0.227", "O 1.265 1.896 -0.244", "O 1.202 0.914 3.572", "O -2.052 0.020 -1.800", "O -0.608 -2.168 -2.703", "O -0.607 1.982 1.664", "O -0.385 2.160 -2.456", "H 1.411 -2.223 2.700", "H -0.179 -3.615 0.131", "H -1.302 2.657 1.667", "H -1.712 -0.262 -0.058", "H 3.217 0.332 0.380", "H 2.157 0.028 -1.686", "H 1.054 -0.021 3.295", "H 0.580 1.414 3.006", "H -1.502 0.797 -2.051", "H -1.580 -0.755 -2.187", "H -1.150 -2.886 -3.064", "H -0.294 -2.496 -1.818", "H 0.583 2.015 0.478", "H -1.042 1.117 1.403", "H -0.810 3.030 -2.417", "H 0.231 2.142 -1.686"], "saddle 3": ["O 2.013 -2.040 1.387", "Ga 0.715 -0.943 0.678", "O 0.000 -1.204 -1.020", "O 0.627 0.883 1.015", "As -1.173 -1.875 2.176", "O -2.588 -0.800 2.406", "O 2.945 -0.269 -0.698", "O -2.073 1.403 0.971", "O 1.242 0.517 -2.763", "O -2.257 0.221 -1.516", "O 0.654 2.638 -1.062", "H -2.228 1.076 0.053", "H 0.997 1.350 -2.299", "H 2.504 0.075 -1.509", "H 0.655 2.028 -0.280", "H -1.855 -3.147 1.740", "H -0.851 -2.220 3.607", "H -2.439 0.042 1.884", "H 3.338 0.512 -0.280", "H 2.837 -1.875 0.903", "H -1.092 1.340 1.065", "H -0.097 -2.144 -1.237", "H 0.723 -0.166 -2.277", "H -2.039 0.804 -2.259", "H -1.441 -0.326 -1.373", "H -0.252 2.977 -1.109", "H 1.135 1.144 1.798"], "the products' complex": ["O -1.811 0.509 -1.886", "Ga -0.673 0.934 -0.494", "O -1.085 2.461 0.466", "O -1.059 -0.443 0.806", "As 2.489 1.449 -0.044", "O 1.089 0.769 -1.016", "O 1.619 -1.776 -1.645", "O -0.581 -2.727 -0.314", "O -2.531 -2.082 -2.131", "O 0.456 2.624 2.665", "O 0.241 -0.050 3.035", "H -1.497 0.868 -2.730", "H -1.045 3.258 -0.084", "H -0.572 -0.334 1.687", "H -0.862 -1.377 0.443", "H 2.699 0.229 0.863", "H 3.561 0.965 -1.024", "H 2.472 -1.980 -1.233", "H 1.450 -0.815 -1.428", "H -1.284 -2.645 -1.006", "H 0.256 -2.496 -0.790", "H -2.278 -1.119 -2.100", "H -2.373 -2.357 -3.046", "H 1.357 2.783 2.341", "H -0.104 2.633 1.840", "H -0.289 -0.221 3.828", "H 0.355 0.939 2.999"], "saddle 4": ["O 4.188 0.905 0.745", "Ga 2.434 0.435 0.393", "O 2.380 -0.830 -0.970", "O 1.810 2.068 -0.616", "As 0.760 -0.011 2.099", "O -1.406 -0.951 1.661", "O -2.907 -1.693 1.219", "O -0.604 1.617 -1.479", "O -0.068 -0.867 -2.142", "O -1.693 -2.751 -0.946", "O -2.260 1.452 0.701", "H 4.294 1.207 1.660", "H 3.099 -0.710 -1.609", "H 1.848 2.890 -0.099", "H 0.859 1.979 -0.961", "H 1.422 -1.181 2.799", "H 1.135 1.038 3.137", "H -1.706 -0.056 1.332", "H -2.947 -2.318 1.962", "H -0.889 2.119 -2.257", "H -0.478 0.663 -1.783", "H -0.635 -1.538 -1.691", "H 0.830 -0.927 -1.723", "H -2.375 -3.082 -1.549", "H -2.189 -2.402 -0.156", "H -1.724 1.562 -0.122", "H -3.177 1.381 0.396"], "intermediate 3": ["O -0.334 1.707 -1.288", "Ga -0.539 0.973 0.426", "O 1.346 0.583 0.892", "O -1.670 0.010 -2.907", "As -1.592 2.167 2.249", "O -1.264 -0.783 0.158", "O -0.668 -1.542 -0.933", "O 1.278 -0.638 3.215", "O 2.069 -1.053 -1.027", "O 1.907 1.128 -2.695", "O -0.751 -2.229 2.379", "H 2.113 -0.364 -1.734", "H 1.402 0.127 1.791", "H -0.570 2.647 -1.306", "H -1.215 0.748 -2.423", "H -1.983 0.866 2.943", "H -2.923 2.260 1.508", "H 1.078 1.395 -2.217", "H -1.066 -1.106 -1.736", "H 0.547 -1.278 3.004", "H 2.053 -1.185 3.415", "H 1.133 -1.361 -1.060", "H 1.750 -0.049 0.215", "H -1.199 -0.071 -3.750", "H 1.632 0.970 -3.610", "H -1.545 -2.200 2.933", "H -0.988 -1.722 1.556"], "saddle 5": ["O -1.075 -0.463 1.646", "Ga -0.554 0.882 0.394", "O -0.827 -0.261 -1.201", "O 1.318 0.829 1.069", "As -1.996 2.849 0.511", "O 0.923 1.994 -1.115", "O 0.995 3.439 -0.955", "O -0.111 1.189 -3.311", "O 0.135 -2.762 1.510", "O 2.500 -1.473 1.484", "O 0.228 -2.668 -1.182", "H -2.041 -0.525 1.689", "H -0.420 -1.184 -1.208", "H 1.709 1.274 0.270", "H 1.779 -0.058 1.227", "H -3.226 2.002 0.202", "H -2.181 2.727 2.019", "H -0.217 -3.416 2.131", "H 0.083 3.683 -0.702", "H 0.342 1.656 -2.525", "H -0.836 1.772 -3.583", "H -0.628 0.178 -2.080", "H -0.406 -1.913 1.622", "H 2.959 -1.483 2.338", "H 1.718 -2.072 1.594", "H 0.176 -2.885 -0.217", "H -0.347 -3.311 -1.625"]}, "run_times": ["search by a learned potential (OrbMol-v2) plus a model of solvation, 3 runs (27 atoms): 350 to 721 s each on 32 vCPUs (AMD EPYC).", "convergence of saddles, with the descents to their ends, by B3LYP-D4 in C-PCM water, in PySCF, 14 runs (27 atoms): 100 to 1,568 s each on 8 vCPUs (AMD EPYC, Intel Xeon).", "relaxation of the lowest candidates by B3LYP-D4 in C-PCM water, in PySCF, 6 runs (27 atoms): 457 to 611 s each on 8 vCPUs (AMD EPYC, Intel Xeon).", "vibrations by B3LYP-D4 in C-PCM water, in PySCF, 16 runs (27 atoms): 503 to 869 s each on 32 vCPUs (AMD EPYC, Intel Xeon).", "def2-TZVPD single points in PySCF, in four functionals in SMD water, and in ωB97M-V also in C-PCM and a vacuum, 18 runs (27 atoms): 444 to 875 s each on 8 vCPUs (AMD EPYC, Intel Xeon).", "search by a learned potential (OrbMol-v2) plus a model of solvation, 8 runs (11 to 27 atoms): 50 to 1,503 s each on 16 vCPUs (AMD EPYC).", "relaxation of the lowest candidates by B3LYP-D4 in C-PCM water, in PySCF, 6 runs (3 to 16 atoms): 17 to 239 s each on 4 vCPUs (AMD EPYC, Intel Xeon).", "vibrations by B3LYP-D4 in C-PCM water, in PySCF, 4 runs (3 to 16 atoms): 7 to 370 s each on 4 vCPUs (AMD EPYC).", "search by a learned potential (OrbMol-v2) plus a model of solvation, 2 runs (3 to 4 atoms): 10 to 60 s each on 4 vCPUs (AMD EPYC).", "vibrations by B3LYP-D4 in C-PCM water, in PySCF, 2 runs (12 atoms): 101 to 244 s each on 16 vCPUs (Intel Xeon).", "def2-TZVPD single points in PySCF, in four functionals in SMD water, and in ωB97M-V also in C-PCM and a vacuum, 6 runs (3 to 16 atoms): 18 to 389 s each on 4 vCPUs (AMD EPYC)."]}